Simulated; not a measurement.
{"formula": "CsAc2F7", "space_group": "Cmmm", "property": "orbital make-up of the electronic states", "method": {"name": "r²SCAN, with Löwdin's projections of the states", "program": "our DFT code", "known_error": "In our tests on 61 crystals, our DFT code and VASP agreed within 0.05 eV on a centre and 1 point on a share nine times in ten, but another choice of orbitals often changes a share by 10 to 60% of itself, and typically moves a centre by 0.1 eV, or by 0.3 for an early metal's d and 0.7 for a metal's p."}, "notes": ["Our DFT code projects the states on free atoms' orbitals, made orthogonal by Löwdin's method, and our own script averages over energy, so counts and shares are approximate.", "A shell's centre is the mean energy of the middle 80% of its filled states, over all its element's atoms, and its marks are the means around their 10% and 90% points. Its count includes its share of the bonds, so a formally empty shell has one too.", "What a shell has below the lowest energy that is counted, as in the 2s bands of N, O and F, is left out, so its count can be short.", "Energies are from the valence-band top, and states are counted down to −12 eV, or −17 for Cs 5p. A shell may have gaps between its marks, so its centre is a mean and needn't be a level. Weight in a distant band can pull a mark far out, and the centre too.", "The shares of the highest filled and the lowest empty state are means over any states that are degenerate with them. Those within 0.3 eV can differ, since a flatter band nearby can outweigh that state.", "The empty d shell of Cs isn't projected on, so the other atoms' shares take in part of that weight.", "The d shell of Ac is wide enough to take in part of the neighbours' states, so its weight in the filled states can be too high.", "The f shell of Ac is empty in the free atom, so its count is mixed in from other states, and its weight in the filled states depends much on the projection.", "These states are calculated without spin–orbit coupling, which would split Cs 5p.", "The remaining notes are on the crystal's structure and ground state.", "The gap of a halide in r²SCAN is typically 25 to 35% too narrow, by our tests.", "With spin–orbit coupling a gap in r²SCAN is usually too narrow, so it needn't be nearer the real one than the gap without."], "caution": "Some of these results are doubtful; see the notes after them.", "structure": {"cell": {"a": 7.813, "b": 12.426, "c": 4.799}, "sites": [["Cs", "2a", 0, 0, 0], ["Ac", "4j", 0, 0.3051, 0.5], ["F", "2c", 0.5, 0, 0.5], ["F", "4i", 0, 0.2751, 0], ["F", "8q", 0.1908, 0.1446, 0.5]], "relaxed_in": "r²SCAN", "starting_structure": "a calculated one, made by putting other elements into a structure from the Materials Project or the Crystallography Open Database and relaxing it with the learned potential PET-OMat"}, "values": {"filled_shells": {"Cs 5p": {"electrons_per_atom": 5.9, "centre_eV": -4.79, "lower_mark_eV": -4.8, "upper_mark_eV": -4.5}, "Ac 6d": {"electrons_per_atom": 0.8, "centre_eV": -1.7, "lower_mark_eV": -2.6, "upper_mark_eV": -0.9}, "Ac 5f": {"electrons_per_atom": 0.4, "centre_eV": -1.18, "lower_mark_eV": -2.5, "upper_mark_eV": -0.5}, "F 2p": {"electrons_per_atom": 5.6, "centre_eV": -1.13, "lower_mark_eV": -2.0, "upper_mark_eV": -0.4}}, "shares_within_0.3_eV_of_the_valence_band_top_percent": {"F 2p": 92, "Ac 5f": 1, "the rest": 7}, "shares_within_0.3_eV_of_the_conduction_band_bottom_percent": {"Ac 6d": 4, "Ac 5f": 2, "F 2p": 1, "the rest": 93}, "shares_of_the_highest_filled_state_percent": {"F 2p": 93, "Ac 5f": 1, "the rest": 6}, "shares_of_the_lowest_empty_state_percent": {"Ac 6d": 3, "Ac 5f": 2, "the rest": 95}}, "ground_state": {"method": "r²SCAN", "program": "our DFT code", "energy_above_hull_meV_per_atom": 110, "magnetic_order": "none"}, "notes_on_the_results": {"notes": ["The highest energy at which Cs 5p holds most of the states is −4.56 eV, and the next band begins 1.95 eV above that.", "The rest of the states lies in shells that aren't named, such as most elements' outer s, or in no orbital, as between the atoms. At the conduction-band bottom it is so large that the named shells are a poor description. Most metals' empty p shells aren't projected on, so their neighbours' counts and shares take in part of that weight."]}, "run_times": {"this_property": ["Our DFT code, r²SCAN single point with density of states (10 atoms, 96 k-points, 972-point k-mesh for the density of states): 48 s on 16 vCPUs (Intel Xeon)."]}}